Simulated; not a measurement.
{"formula": "Ba4Se3S", "space_group": "Pmmm", "property": "Bader charges", "method": {"name": "r²SCAN+rVV10, with Bader's analysis of the density", "program": "our DFT code", "known_error": "In our tests on over 100 crystals, our DFT code's and VASP's mean charges of an element differed by 0.01 e in the median, and by about 0.3 e at most, in perchlorates, where our DFT code's match a calculation with all the electrons."}, "notes": ["A Bader charge is not an oxidation state: in a salt it's usually smaller, and in an alloy it also counts how the atoms share the space.", "Our own script averages the atoms' charges, and gives any maximum of the density on a bond between two like atoms of a non-metal or metalloid to those atoms.", "The remaining notes are on the crystal's structure and ground state.", "The gap in r²SCAN+rVV10 is typically 20 to 30% too narrow, by our tests."], "values": {"mean_charges_e": {"Ba": 1.45, "Se": -1.44, "S": -1.48}, "mean_basin_volumes_Å3": {"Ba": 28.4, "Se": 43.0, "S": 39.4}}, "structure": {"cell": {"a": 4.632, "b": 6.559, "c": 9.273}, "sites": [["Ba", "1a", 0, 0, 0], ["Ba", "1c", 0, 0, 0.5], ["Ba", "2t", 0.5, 0.5, 0.2571], ["Se", "1e", 0, 0.5, 0], ["Se", "2s", 0.5, 0, 0.2514], ["S", "1g", 0, 0.5, 0.5]], "relaxed_in": "r²SCAN+rVV10", "starting_structure": "a calculated one from the Open Quantum Materials Database"}, "ground_state": {"method": "r²SCAN+rVV10", "program": "our DFT code", "energy_above_hull_meV_per_atom": 6, "magnetic_order": "none"}, "run_times": {"this_property": ["Our DFT code, r²SCAN+rVV10 single point with Bader charges (8 atoms, 140 k-points): 20 s on 4 vCPUs (AMD EPYC)."]}}